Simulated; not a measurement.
{"formula": "BaYMnS4", "space_group": "P-1", "property": "effective masses", "method": {"name": "r²SCAN without spin–orbit coupling or phonons, as the bare bands' conductivity masses, averaged over each edge's carriers at 300 K", "program": "The DFT code and BoltzTraP2 26.3.1", "known_error": "We have no test on magnets or on bands as narrow as its holes', whose masses depend strongly on the functional, and whose real carriers often hop as small polarons."}, "notes": ["A carrier's mass is the harmonic mean over directions.", "The distance to the next band is the least at one k-point, among the states within 0.1 eV of the edge.", "The moments are held in their order, which a real crystal may have lost at 300 K. Another order, even of nearly the same energy, can halve or double a heavy mass.", "The remaining notes are on the crystal's structure and ground state.", "r²SCAN can choose the wrong magnetic order, or give one to a crystal that really has none."], "caution": "Some of these results are doubtful; see the notes after them.", "values": {"electron_mass_mₑ": 1.7, "electron_masses_by_direction_mₑ": {"at 2° from the normal to the bc plane": 0.69, "at 7° from b": 4.8, "at 7° from the normal to the ab plane": 12}, "electron_density_of_states_mass_mₑ": 3.0, "effective_density_of_conduction_states_at_300_K_per_cm3": 1.3e+20, "distance_to_the_next_conduction_band_of_its_spin_eV": 0.13, "hole_mass_mₑ": 4.2, "hole_masses_by_direction_mₑ": {"at 11° from the normal to the ab plane": 1.9, "at 6° from b": 8.9, "at 10° from the normal to the bc plane": 13}, "hole_density_of_states_mass_mₑ": 5.6, "effective_density_of_valence_states_at_300_K_per_cm3": 3.3e+20, "distance_to_the_next_valence_band_of_its_spin_eV": 0.05}, "structure": {"cell": {"a": 6.307, "b": 6.685, "c": 8.542, "alpha": 72.45, "beta": 89.95, "gamma": 85.06}, "sites": [["Ba", "2i", 0.2461, 0.259, 0.4395], ["Y", "2i", 0.2097, 0.2442, 0.9418], ["Mn", "2i", 0.2666, 0.7652, 0.8256], ["S", "2i", 0.0067, 0.9865, 0.2251], ["S", "2i", 0.2287, 0.5553, 0.0883], ["S", "2i", 0.2518, 0.5654, 0.6497], ["S", "2i", 0.4972, 0.9944, 0.2094]], "relaxed_in": "r²SCAN", "starting_structure": "a calculated one from the Alexandria database"}, "ground_state": {"method": "r²SCAN", "program": "dft", "energy_above_hull_meV_per_atom": 98, "magnetic_order": "antiferromagnetic"}, "notes_on_the_results": {"notes": ["The gap of these bands, 0.46 eV, is well under HSE06's, 1.19, but HSE06 can overstate the gaps of such compounds, so either may be the nearer.", "The real crystal may be a metal, without these band edges.", "The magnetic cell is twice as large as the crystal's primitive cell. That folds the bands, so the next band can be the same one, brought from another wavevector.", "The remaining notes are on the crystal's structure and ground state.", "The crystal's relaxation began in space group P2_1/m with 14 atoms in the primitive cell, and didn't keep that symmetry.", "Without a U, the gap in r²SCAN of a compound with moments on an open d shell can be several times too narrow."]}, "run_times": {"this_property": ["r²SCAN single point with band energies, 6 runs (28 atoms, 72 k-points, spin-polarised): from 36 s (bands at 1 k-point) to 3.3 min (bands at 320 k-points) on 16 vCPUs (AMD EPYC), summing to 12 min.", "BoltzTraP2, band interpolation and Boltzmann transport (28 atoms, 12 bands, 564 irreducible k-points): 6 s on 4 vCPUs (AMD EPYC).", "Together these used 3.1 vCPU-hours."]}}